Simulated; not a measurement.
{"step": "N–H → bare N + H in a nearby bond", "site": "a dangling bond on N, backed by two Si", "place": "0.1 Å into the Si from interface 2, Si(001) under Si₃N₄", "stack": "Si₃N₄ on Si(001)", "series": ["H that leaves one passivated site, to end in a nearby bond (at H132, a dangling bond on N, backed by two Si) in a stack of Si₃N₄ on Si(001), by the charge", "the step X–H → bare X + H in a nearby bond (X is the site's own atom), at the dangling bonds in a stack of Si₃N₄ on Si(001)"], "model": "The clean cell has 253 atoms and is 11.5 × 11.5 Å in the plane. It repeats 19 Å of Si and 10 Å of amorphous Si₃N₄, with no vacuum. In the plane the Si has r²SCAN's lattice constant (a = 5.444 Å). The film is one small network of about 2.9 g/cm³, which stands in for the glass. 12% of its atoms are H, which its band edges and permittivity leave out. The channel's atoms with one, two and three bonds to N number 1, 6 and 2 at interface 1, and 2, 5 and 3 at interface 2. The cell has one twofold N atom and one fourfold N atom. The cell is one of 48 networks that were annealed by switching bonds under a model of springs, with 18 H atoms on chosen sorts of site. The learned potential PET-MAD relaxed the lowest, and r²SCAN chose among eight for a low energy, a clean gap, a small field in the channel and a usual density. The cell was aged until 47 anneals and pushes with PET-MAD proposed nothing that r²SCAN put 0.01 eV lower. r²SCAN then relaxed its atoms and its period. A real interface has many local structures, and this is only one.", "method": "Plane-wave PAW DFT in our DFT code, with waves that fade out about a cutoff of 510 eV and end at 561, the one k-point (¼, ¼, ¼) and 0.01 eV of Gaussian smearing. A model of springs sketched routes for this step, with its possible partners and the sides from which they meet. A learned potential followed those, and proposed 3 routes. The meta-GGA r²SCAN took a single point at each one's top, and relaxed the ends of each, with all atoms free in a fixed lattice. It ran a climbing-image nudged elastic band of five inner images on 3 of them, and the one with about the lowest top is given, with a preference for the named bonds and for low ends. The screened hybrid HSE06 then relaxed that route's ends and band again. The values in the double range-separated hybrid HISS are single points on HSE06's structures. The values in the GGA RPBE are single points on r²SCAN's structures. The periodic images of each stage's fitted dipole are removed by this study's own model of layered dielectrics. Every functional's start, top and end were solved with a search for lower electronic states. This is one step at one site of one model, and another mechanism can be lower. The energies have no vibrations, tunnelling or temperature.", "known_errors": "Against 10 measured activation energies of H₂'s reaction with dangling bonds and of the H's loss, with zero-point terms, HSE06 was 0.35 eV off on average (16% of their size). That missed our marks, but beat predicting no change between like cases. The others' mean misses were: HISS 0.36 eV (17%), r²SCAN 0.39 eV (18%). At the Si and Ge of a channel, its barriers counted from H₂ in the gas were on average 0.33 eV too low (21%), and its energies to free an H atom 0.48 eV too high (18%). Some of the measured barriers count from H₂ dissolved in the oxide, which could move that first error by 0.1 eV (6%) either way. Those are all in Si, SiGe, SiC or SiO₂, and no other material's, passivant's or step's energy was checked. In 162 cases drawn at random, a wider search from another seed found a top over 0.1 eV lower in r²SCAN for 11, by up to 1.05 eV (65% of its barrier). In 124 cases, VASP's r²SCAN barrier on the same structures differed by 0.01 eV on average (0.9%).", "conventions": "The reaction energy is the end's less the start's. Each is this route's own local minimum, with the reactants or the products side by side, and their lowest form can lie well under it. Atoms keep their numbers in the clean stack, but for added ones and the site's own H, which follow those, and z runs across the layers. Each near atom is given in one periodic image, so a bond may cross the cell's edge. An IAO charge is an atom's charge in our DFT code's intrinsic atomic orbitals.", "bonds_in_HSE06": {"broken": ["Si8–Si17", "N131–H254"], "formed": ["Si8–H254", "Si17–H254"]}, "barrier_eV": {"HSE06": 2.7, "HISS": 2.93, "r²SCAN": 2.56, "RPBE": 2.44}, "reverse_barrier_eV": {"HSE06": 0.93, "HISS": 1.1, "r²SCAN": 0.91, "RPBE": 0.76}, "reaction_energy_eV": {"HSE06": 1.77, "HISS": 1.83, "r²SCAN": 1.65, "RPBE": 1.68}, "agreement_of_the_functionals": {"spread_of_the_barrier": "0.49 eV, or 18% of HSE06's barrier", "all_give_the_reaction_energy_one_sign": true}, "paths": {"HSE06": {"distance_along_it_angstrom": [0.0, 0.71, 1.53, 2.48, 2.76, 3.66, 4.55], "uncorrected_energy_eV": [0.0, 0.56, 2.71, 2.29, 2.34, 2.23, 1.78], "lengths_angstrom": {"Si8–Si17": [2.52, 2.56, 2.51, 2.49, 2.52, 2.96, 3.32], "Si8–H254": [3.23, 2.98, 2.72, 2.74, 2.58, 1.85, 1.67], "Si17–H254": [2.85, 2.3, 1.61, 1.5, 1.52, 1.6, 1.66], "N131–H254": [1.01, 1.02, 1.62, 2.29, 2.34, 2.61, 3.18]}}, "r²SCAN": {"distance_along_it_angstrom": [0.0, 0.71, 1.55, 2.47, 2.88, 3.74, 4.55], "uncorrected_energy_eV": [0.0, 0.54, 2.56, 2.16, 2.29, 2.0, 1.65], "lengths_angstrom": {"Si8–Si17": [2.51, 2.55, 2.52, 2.49, 2.55, 3.0, 3.32], "Si8–H254": [3.22, 2.92, 2.6, 2.73, 2.45, 1.77, 1.66], "Si17–H254": [2.86, 2.34, 1.62, 1.5, 1.52, 1.62, 1.66], "N131–H254": [1.01, 1.02, 1.66, 2.29, 2.31, 2.65, 3.17]}}}, "hydrogen's_vibrations_in_r²SCAN": {"moving_atoms_with_all_others_held": ["H254"], "harmonic_modes_per_cm": {"start": [376, 1101, 3400], "top": ["595i", 890, 1368], "end": [603, 659, 1620]}, "zero_point_energy_to_add_eV": {"barrier": {"H": -0.162, "D": -0.115}, "reverse_barrier": {"H": -0.039, "D": -0.027}, "reaction_energy": {"H": -0.124, "D": -0.087}}}, "rates": {"about": "Estimates as (kT/h) exp(−barrier/kT), with any zero-point term above, and with no entropy or tunnelling. They are for atoms that already lie as at that end, so the supply of a reactant isn't in them. A barrier under 0.15 eV has none, nor has a path with no top between its ends, or an end that is held or that lies over a dip. The isotope ratio is from the harmonic partition functions of the modes above. An error of 0.1 eV is a factor of 18 at 125 °C, and of 6 at 400 °C.", "forward at 125 °C": {"log10_per_second": {"HSE06": -19.2, "HISS": -22.1, "r²SCAN": -17.4, "RPBE": -15.9}, "spread_in_decades": 6.2, "rate_over_that_with_D_for_every_moving_H": 4.6}, "forward at 400 °C": {"log10_per_second": {"HSE06": -5.9, "HISS": -7.6, "r²SCAN": -4.8, "RPBE": -3.9}, "spread_in_decades": 3.7, "rate_over_that_with_D_for_every_moving_H": 2.6}, "reverse at 125 °C": {"log10_per_second": {"HSE06": 1.6, "HISS": -0.5, "r²SCAN": 1.9, "RPBE": 3.8}, "spread_in_decades": 4.3, "rate_over_that_with_D_for_every_moving_H": 1.6}, "reverse at 400 °C": {"log10_per_second": {"HSE06": 6.5, "HISS": 5.2, "r²SCAN": 6.6, "RPBE": 7.7}, "spread_in_decades": 2.5, "rate_over_that_with_D_for_every_moving_H": 1.5}}, "electrons_in_HSE06": {"gap of Si, eV": 1.13, "start": {"iao_charges": {"H254": 0.31, "N131": -1.0, "Si8": 0.81, "Si17": -0.14}}, "top": {"iao_charges": {"H254": 0.13, "N131": -1.15, "Si8": 0.84, "Si17": -0.12}}, "end": {"iao_charges": {"H254": -0.16, "N131": -1.15, "Si8": 1.03, "Si17": 0.14}}}, "ends_in_HSE06": {"start": [{"atom": "H254", "bonds_angstrom": {"N131": 1.012}}, {"atom": "N131", "bonds_angstrom": {"H254": 1.012, "Si173": 1.715, "Si7": 1.783}, "bond_angles_degrees": [111.4, 116.1, 132.4]}, {"atom": "Si8", "bonds_angstrom": {"N243": 1.758, "N214": 1.777, "Si16": 2.306, "Si17": 2.516}, "bond_angles_degrees": [103.2, 104.7, 106.1, 108.3, 113.6, 120.3]}, {"atom": "Si17", "bonds_angstrom": {"Si7": 2.311, "Si26": 2.382, "Si20": 2.394, "Si8": 2.516}, "bond_angles_degrees": [99.7, 107.1, 107.8, 108.9, 115.4, 116.5]}], "end": [{"atom": "H254", "bonds_angstrom": {"Si17": 1.662, "Si8": 1.668}, "bond_angles_degrees": [171.6]}, {"atom": "N131", "bonds_angstrom": {"Si173": 1.655, "Si7": 1.672}, "bond_angles_degrees": [129.1]}, {"atom": "Si8", "bonds_angstrom": {"H254": 1.668, "N243": 1.705, "N214": 1.722, "Si16": 2.272}, "bond_angles_degrees": [103.0, 105.0, 109.2, 110.8, 112.6, 115.8]}, {"atom": "Si17", "bonds_angstrom": {"H254": 1.662, "Si7": 2.285, "Si26": 2.333, "Si20": 2.339}, "bond_angles_degrees": [92.1, 106.5, 106.6, 107.6, 119.3, 120.5]}]}, "near_atoms_in_HSE06_angstrom": {"start": {"H254": [1.12, 0.03, -0.79], "Si17": [-0.75, 0.44, 1.32], "N131": [0.88, -0.95, -0.95], "Si7": [-0.6, -1.4, -0.07], "Si8": [-0.81, 2.52, -0.09], "Si20": [1.21, 0.1, 2.65], "H136": [-2.7, 0.95, -1.13], "N243": [0.51, 2.89, -1.18], "Si173": [1.89, -1.8, -2.04], "Si11": [3.15, -0.29, 1.29], "H124": [-0.83, -3.12, -1.57], "N214": [-2.24, 2.63, -1.14], "Si26": [-2.65, 0.1, 2.72], "Si123": [-0.77, -2.64, -2.95], "Si187": [0.58, 2.68, -2.95], "N210": [0.87, -2.28, -3.3], "H120": [3.46, 1.95, -1.14], "Si1": [3.51, -2.49, 0.09], "N246": [2.54, -3.19, -1.26], "N249": [3.29, -1.04, -2.71], "Si16": [-0.89, 4.25, 1.43], "Si194": [-2.26, 2.86, -2.85], "Si160": [0.91, 4.71, -1.38], "Si157": [-3.97, 2.99, -1.03]}, "top, those over 0.1 Å from the start": {"H254": [0.0, 0.0, 0.0], "Si17": [-0.73, 0.53, 1.34], "Si7": [-0.57, -1.58, -0.19]}, "end, those over 0.1 Å from the start": {"H254": [-0.77, 1.31, 0.6], "Si17": [-0.76, -0.01, 1.61], "Si7": [-0.51, -1.45, -0.15], "Si8": [-0.83, 2.77, -0.21], "Si20": [1.28, 0.02, 2.74], "Si26": [-2.75, 0.03, 2.83]}}, "other_routes_in_r²SCAN": ["Its top lies 0.00 eV over the given one's.", "Its top lies 0.06 eV over the given one's."], "run_times": ["r²SCAN relaxation in our DFT code (253 atoms): 48 s on 16 vCPUs (AMD EPYC).", "r²SCAN single point with a search for lower states in our DFT code, 4 runs (253 atoms): 81 to 252 s each on 16 vCPUs (AMD EPYC, AMD EPYC 9755, Intel Xeon).", "sketches of the reaction's routes from a model of springs: 3 s on 2 vCPUs (Intel Xeon).", "searches for saddles and their ends with a learned potential, and not DFT (253 atoms): 12 s on one shared H100.", "r²SCAN single point in our DFT code, 3 runs (253 atoms): 28 to 54 s each on 16 vCPUs (AMD EPYC 9R45, Intel Xeon 6975P-C).", "r²SCAN relaxation of a reaction's end in our DFT code, 6 runs (253 atoms): 55 to 285 s each on 16 vCPUs (AMD EPYC, Intel Xeon).", "r²SCAN elastic band in our DFT code, 3 runs (253 atoms): 621 to 1,702 s each on 16 vCPUs (Intel Xeon).", "HSE06 relaxation in our DFT code (253 atoms): 280 s on 16 vCPUs (AMD EPYC).", "HSE06 single point with a search for lower states in our DFT code (253 atoms): 389 s on 32 vCPUs (AMD EPYC).", "HSE06 relaxation of a reaction's end in our DFT code (253 atoms): 668 s on 16 vCPUs (Intel Xeon).", "HSE06 relaxation of a reaction's end in our DFT code (253 atoms): 16 s on one H100.", "HSE06 elastic band in our DFT code (253 atoms): 94 s on one H100.", "HSE06 single point with a search for lower states in our DFT code, 3 runs (253 atoms): 29 to 38 s each on one H100.", "HISS single point with a search for lower states in our DFT code, 3 runs (253 atoms): 44 to 55 s each on one H100.", "HISS single point with a search for lower states in our DFT code (253 atoms): 376 s on 32 vCPUs (AMD EPYC).", "RPBE single point with a search for lower states in our DFT code, 4 runs (253 atoms): 59 to 199 s each on 16 vCPUs (AMD EPYC, Intel Xeon).", "r²SCAN displacements of hydrogen in our DFT code, 3 runs (253 atoms): 243 to 302 s each on 16 vCPUs (AMD EPYC 9755)."]}